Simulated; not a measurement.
{"formula": "La2MgTcO6", "space_group": "C2/m", "property": "refractive index and optical absorption", "method": {"name": "r²SCAN by independent particles, moved to HSE06's gap, without excitons, local fields, phonons or spin–orbit coupling", "program": "dft", "known_error": "We have no test on magnets, and in our tests on 54 other crystals with direct gaps over 1.2 eV, it missed the refractive index measured below the gap by 3% on average."}, "notes": ["In a magnet one shift for all transitions is crude, and those within an ion's own shell, which colour many such crystals, are missing. r²SCAN misplaces the f levels of La, so the transitions from or to them are unreliable.", "The onsets share the error of HSE06's gap. In our one test on a magnet of a 4d or 5d metal HSE06's gap was about 2 eV wider than the measured one, and in 44 magnetic insulators of 3d metals it missed by 0.7 eV on average.", "The remaining notes are on the crystal's structure and ground state.", "r²SCAN can choose the wrong magnetic order, or give one to a crystal that really has none."], "caution": "The crystal's structure or ground state is in some doubt; see the notes after the results.", "values": {"refractive_index_at_long_wavelengths": 2.15, "electronic_permittivity": 4.62, "refractive_index_at_589_nm": 2.21, "refractive_index_at_589_nm_by_polarisation": {"nearly perpendicular to the bc plane": 2.18, "at 12° from b": 2.21, "at 11° from c": 2.24}, "birefringence_at_long_wavelengths": 0.05, "birefringence_at_589_nm": 0.055, "abbe_number": 26, "onset_of_direct_absorption_at_1_per_μm_eV": 3.46, "onset_above_band_gap_eV": 0.26, "onset_of_direct_absorption_at_10_per_μm_eV": 3.67, "direct_absorption_at_589_nm_per_μm": 0, "efficiency_of_an_ideal_solar_cell_0.5_μm_thick_by_direct_absorption_percent": 1.4}, "structure": {"cell": {"a": 9.731, "b": 5.573, "c": 5.647, "beta": 125.47}, "sites": [["La", "4i", 0.2503, 0, 0.7611], ["Mg", "2a", 0, 0, 0], ["Tc", "2d", 0, 0.5, 0.5], ["O", "4i", 0.254, 0, 0.3442], ["O", "8j", 0.0506, 0.2518, 0.7979]], "relaxed_in": "r²SCAN", "starting_structure": "a calculated one from the Open Quantum Materials Database"}, "ground_state": {"method": "r²SCAN", "program": "dft", "energy_above_hull_meV_per_atom": 9, "magnetic_order": "antiferromagnetic"}, "notes_on_the_results": {"notes": ["Every transition is moved up by 1.35 eV, which makes the least direct gap 3.36 eV, as in HSE06. The band gap in HSE06 is 3.20 eV, and without phonons nothing is absorbed between the two.", "The transition across r²SCAN's least direct gap is weak: its Kane energy 2|p|²/m is 0.01 eV, as a mean over polarisations. No transition at that point up to 3.0 eV higher has a mean Kane energy of 1 eV.", "Some polarisation reaches 1 per μm at 3.44 eV, and at 3.53 eV all of them do, a spread of 0.09 eV. The first polarisation lies at 46° from b and the last at 29° from c, 81° apart.", "Up to 10 eV, the mean ε₂, smoothed by 0.1 eV, has peaks of 2.0 at 3.7 eV, 3.3 at 6.2 eV and 5.5 at 7.9 eV.", "Sunlight (AM1.5G) offers 1.1 mA/cm² above the band gap of 3.20 eV, of which a film 500 nm thick on a mirror, with no reflection at its front, absorbs 0.5 by direct transitions. With only the radiative loss of a perfect absorber with that gap, a film's efficiency would be 1.4%.", "The remaining notes are on the crystal's structure and ground state.", "The crystal lies 9 meV per atom above another structure of this formula, one from our own calculations in space group P2_1/c.", "Without a U, the gap in r²SCAN of a compound with moments on an open d shell can be several times too narrow."]}, "run_times": {"this_property": ["HSE06 single point with band energies (20 atoms, 36 k-points, bands at 8 k-points, spin-polarised): 54 s on 16 vCPUs (Intel Xeon).", "r²SCAN single point with independent-particle optics (20 atoms, 192 k-points, 197 bands, k·p interpolation between the k-points, spin-polarised): 3.9 min on 16 vCPUs (Intel Xeon).", "r²SCAN single point with independent-particle optics (20 atoms, 192 k-points, 1 k-point for the optics, 86 empty bands, spin-polarised): 88 s on 16 vCPUs (Intel Xeon).", "Together these used 1.7 vCPU-hours."]}}